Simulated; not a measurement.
{"formula": "Sr2Nb2O7", "space_group": "Cmc2_1", "property": "the electronic and static permittivities, Born charges and optical vibrations at Γ", "method": {"name": "the dielectric response, starting from the crystal as relaxed in BLYP", "program": "our DFT code", "run_in": "BLYP", "as_run": ["Our DFT code calculated the response to a field and the vibrations at Γ by perturbation theory in BLYP, for the relaxed crystal."], "by_quantity": ["birefringence: BLYP, of the electrons alone, at long wavelengths; in size", "refractive index: BLYP, of the electrons alone, at long wavelengths"], "in_general": "Perturbation theory gives the electronic permittivity and, except in most magnets, the Born charges. Where it can't take the ground state's functional, another stands in. Harmonic vibrations give the ions' part. Against measurements, r²SCAN's electronic permittivity was typically 5% off (HSE06's 2%), at worst 31% high or 66% low, and the top frequency 3%. Across 120 crystals, r²SCAN's static permittivity was typically 4% off below 20, and 21% above. Our DFT code gives the electrons' response and force constants. A repeat uses VASP. Our own scripts take slopes where runs give only forces or Berry phases, impose symmetry and sum rules, find the modes, and apply Gonze and Lee's formulas."}, "notes": ["Our DFT code calculated the response to a field and the vibrations at Γ by perturbation theory in BLYP, for the relaxed crystal."], "values": {"electronic_permittivity": 4.51, "static_permittivity": 89.0, "refractive_index": 2.125, "birefringence": 0.159, "lowest_optical_vibration_at_Γ_in_cm⁻¹": 33, "highest_vibration_at_Γ_without_the_longitudinal_shift_in_cm⁻¹": 817, "highest_vibration_at_Γ_with_the_longitudinal_shift_in_cm⁻¹": 831}, "structure": {"cell": {"a": 3.995, "b": 27.647, "c": 5.881}, "sites": [["Sr", "4a", 0, 0.0504, 0], ["Sr", "4a", 0, 0.2104, 0.4413], ["Nb", "4a", 0, 0.3396, 0.4731], ["Nb", "4a", 0, 0.4411, 1.0053], ["O", "4a", 0, 0.0488, 0.5436], ["O", "4a", 0, 0.1501, 0.0094], ["O", "4a", 0, 0.2872, 0.6845], ["O", "4a", 0, 0.3014, 0.2157], ["O", "4a", 0, 0.3901, 0.8062], ["O", "4a", 0, 0.4073, 0.3123], ["O", "4a", 0, 0.4914, 0.771]], "relaxed_in": "BLYP", "starting_structure": "a measured one from the Crystallography Open Database"}, "notes_on_the_results": {"notes": ["Electronic permittivity ε∞, with the ions held: 4.89 along a, 4.21 along b and 4.44 along c, with a mean of 4.51. Well below the gap and above the vibrations, the mean gives a refractive index of 2.125, and the birefringence is 0.159.", "Born charges in e, as means over directions, with their range over an element's sites: Sr +2.46 to +2.77, Nb +6.45 to +6.60, O −2.97 to −2.18.", "Static permittivity, with the ions free and the cell held: 197 along a, 39.4 along b and 31.2 along c, with a mean of 89.0. Of the 84.5 that the ions add to the mean, 41.7 comes from the vibration at 42 cm⁻¹ (kinetic energy 84% Nb), 13.0 from that at 157 cm⁻¹ (66% O and 26% Nb) and 7.00 from that at 84 cm⁻¹ (69% Sr and 21% Nb). The lowest vibration that adds 0.1 or more is at 42 cm⁻¹ (39% Nb, 34% Sr and 26% O), and adds 5.46. The polar vibrations' mean frequency, weighted by what each adds and taken over inverse squares, is 53 cm⁻¹.", "Optical vibrations at Γ, without the longitudinal shift, run from 33 to 817 cm⁻¹, and number 63. The lowest one's kinetic energy is 92% Nb, and the highest one's 89% O and 10% Nb. With the field that a long polar wave brings, the highest frequency in any direction is 831 cm⁻¹."]}, "run_times": {"this_calculation": ["Our DFT code, BLYP DFPT Γ-point phonons, permittivity and Born charges with their ground state (22 atoms, 40 k-points, further k-points of its own for the field's response): 44 s on 16 vCPUs (AMD EPYC).", "Our DFT code, BLYP DFPT Γ-point phonons with their ground state (22 atoms, 120 k-points): 83 s on 16 vCPUs (AMD EPYC).", "Together these used 34 vCPU-minutes."]}}